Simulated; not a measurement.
{"film": "amorphous In–Ga oxide (In:Ga = 2:1)", "defect": "one H in an oxygen vacancy", "method": "Plane-wave PAW DFT in VASP 6.6.1, with the potentials In_d, Ga_d_GW, Zn, O and H, at 450 eV, in a periodic amorphous cell of about 72 metal atoms, made self-consistent at the one k-point (¼, ¼, ¼). Each run begins with a rough one in PBEsol, which in a charged cell gives a BRMIX warning, as it starts from neutral atoms. Every run is a single point at a structure that r²SCAN relaxed in our DFT code, in a cell that a learned potential had quenched. A defect's structure is a minimum from a search about one site. It needn't be the lowest there, nor its charge the stable one. The cell has one defect for about 100 O, and a uniform background cancels any charge. Its O are matched to the perfect film's by the least movement, which also names any vacant site, and a distance from the defect is from the nearest of that site and its H. r²SCAN and LAK are meta-GGAs, and HSE06 is a screened hybrid. A quadrupole coupling, as NMR sees it, is C_Q = eQV_zz/h, where V_zz is the largest principal value in size of the electric field gradient at the nucleus, with the atoms at rest and no spin. η is that tensor's asymmetry, from 0 to 1, and near 1 the sign of C_Q means little. Q is 2.85783 for ²H, −25.58 for ¹⁷O, 772 for ¹¹⁵In, 107 for ⁷¹Ga and 122 for ⁶⁷Zn, in mb (Pyykkö, Mol. Phys. 116, 1328, 2018), the last good to 8%. The cores are frozen, so their polarisation is left out. The atoms described are any H, any hydroxyl's O, the nearest metal to any H on metal and, where electrons are trapped, the nearby metal or pair of metals whose spheres gain most s electrons in r²SCAN. Beside an H, those must also match the metals that hold the electrons in our DFT code. If that leaves no O or no metal, the most changed one is added, which is that within 4 Å whose 1s level the defect moves most, up or down. In, Ga and Zn count as bonded to O within 2.65, 2.35 and 2.5 Å, and to H within 2.45, 2.2 and 2.25, and H to O within 1.3. Sites with no such form, which can be most of them, give no value. Two sites that lead to one form count once, and a quantity is over those that have it in all its methods.", "film's_making": "The film is modelled by 8 cubic, periodic and stoichiometric cells of 180 atoms, with no surface and no hydrogen of their own. A learned potential cooled each from a melt, at 10 K/ps from 1,900 to 700 K, at no pressure. r²SCAN relaxed the cells to zero pressure, though a cube keeps a shear stress of about 1 GPa, and aged them: it put a vacancy (neutral, and +2) or a proton at each O, or a hydride beside each metal atom, relaxed, undid that and relaxed again, and kept any form that was over 0.04 eV lower with no O–O or metal–metal bond. A wider search can still find lower ones. A sputtered or ALD film isn't made so, and its structure may differ.", "known_errors": "Against PySCF's r²SCAN with all electrons in 11 small molecules, the gradients at In, Ga and Zn were on average 10 to 12% too small with the usual potentials, and 2 to 4% with semicore ones, which free the next s and p shells. With either they were about 4% too small at O, and 3% too large at H. In four cells of amorphous InGaZnO₄, semicore potentials raised In's by 10%, Ga's by 9% and Zn's by 4%. No value here is corrected for that. In five defects' cells with the usual potentials, a cutoff of 600 eV or four k-points moved an element's in r²SCAN by under 1% on average. No larger cell was tried, and no second code has repeated a film.", "lab_check": "Against seven measured couplings of Zn, Ga and O in crystalline oxides and hydroxides, r²SCAN's median miss was 20%, which misses our bar of 15%, LAK's 20% and HSE06's 18%. r²SCAN's were 20 to 26% too small at three Ga, 43% at the one Zn, and up to 17% too large at three O. With semicore potentials, which we tried afterwards, its median miss was 18%. We found none at In or H, or in a film.", "summary_of": "Quadrupole couplings", "density_g/cm³": 6.44, "cells": 8, "the size of ²H's C_Q at an H on metal at charge +1, in MHz": {"values": 24, "how_many_of_those_are_of_a_form_that": {"leaves a lasting rearrangement of the film": 6, "relaxes to another structure in HSE06": 1}, "mean": {"r²SCAN": 0.052, "LAK": 0.055, "HSE06": 0.054}, "standard_deviation": {"r²SCAN": 0.016, "LAK": 0.017, "HSE06": 0.016}, "least": {"r²SCAN": 0.028, "LAK": 0.03, "HSE06": 0.03}, "most": {"r²SCAN": 0.079, "LAK": 0.083, "HSE06": 0.08}, "mean_by_the_atom's_neighbours,_or_for_a_hydroxyl's_H_by_its_O's": {"In2 (5 values)": {"r²SCAN": 0.05, "LAK": 0.052, "HSE06": 0.051}, "In2Ga (4 values)": {"r²SCAN": 0.047, "LAK": 0.049, "HSE06": 0.048}, "In3 (5 values)": {"r²SCAN": 0.036, "LAK": 0.038, "HSE06": 0.037}, "InGa (8 values)": {"r²SCAN": 0.062, "LAK": 0.064, "HSE06": 0.063}}}, "the size of ²H's C_Q at an H on metal at charge −1 (with two electrons trapped on metals), in MHz": {"values": 23, "how_many_of_those_are_of_a_form_that": {"lies over another that a wider search found at its site": 15, "is of a sort that in HSE06 is almost never as stable as charge +1, except in Ga-rich films with no In": 23, "is shallow in r²SCAN, and may ionise in a larger cell": 16, "relaxes to another structure in HSE06": 2, "leaves a lasting rearrangement of the film": 7}, "mean": {"r²SCAN": 0.064, "LAK": 0.067, "HSE06": 0.066}, "standard_deviation": {"r²SCAN": 0.019, "LAK": 0.02, "HSE06": 0.019}, "least": {"r²SCAN": 0.031, "LAK": 0.032, "HSE06": 0.033}, "most": {"r²SCAN": 0.095, "LAK": 0.098, "HSE06": 0.098}, "mean_by_the_atom's_neighbours,_or_for_a_hydroxyl's_H_by_its_O's": {"In2 (8 values)": {"r²SCAN": 0.054, "LAK": 0.057, "HSE06": 0.056}, "InGa (11 values)": {"r²SCAN": 0.076, "LAK": 0.079, "HSE06": 0.077}}}, "the size of ¹¹⁵In's C_Q at a metal with a share of the trapped electrons at charge −1 (with two electrons trapped on metals), in MHz": {"values": 26, "how_many_of_those_are_of_a_form_that": {"lies over another that a wider search found at its site": 16, "is of a sort that in HSE06 is almost never as stable as charge +1, except in Ga-rich films with no In": 26, "is shallow in r²SCAN, and may ionise in a larger cell": 16, "relaxes to another structure in HSE06": 3, "leaves a lasting rearrangement of the film": 7}, "mean": {"r²SCAN": 267, "LAK": 275, "HSE06": 284}, "standard_deviation": {"r²SCAN": 103, "LAK": 105, "HSE06": 108}, "least": {"r²SCAN": 94, "LAK": 98, "HSE06": 103}, "most": {"r²SCAN": 435, "LAK": 446, "HSE06": 461}, "mean_by_the_atom's_neighbours,_or_for_a_hydroxyl's_H_by_its_O's": {"3 O (3 values)": {"r²SCAN": 324, "LAK": 331, "HSE06": 342}, "3 O and 1 H (3 values)": {"r²SCAN": 374, "LAK": 387, "HSE06": 398}, "4 O (13 values)": {"r²SCAN": 225, "LAK": 232, "HSE06": 240}, "5 O (4 values)": {"r²SCAN": 270, "LAK": 279, "HSE06": 289}}}, "the size of ¹¹⁵In's C_Q at the nearest metal to an H on metal at charge +1, in MHz": {"values": 10, "how_many_of_those_are_of_a_form_that": {"leaves a lasting rearrangement of the film": 2}, "mean": {"r²SCAN": 164, "LAK": 164, "HSE06": 172}, "standard_deviation": {"r²SCAN": 81, "LAK": 80, "HSE06": 85}, "least": {"r²SCAN": 72, "LAK": 73, "HSE06": 74}, "most": {"r²SCAN": 291, "LAK": 287, "HSE06": 302}, "mean_by_the_atom's_neighbours,_or_for_a_hydroxyl's_H_by_its_O's": {"4 O and 1 H (3 values)": {"r²SCAN": 247, "LAK": 245, "HSE06": 260}, "5 O and 1 H (5 values)": {"r²SCAN": 105, "LAK": 105, "HSE06": 110}}}, "the size of ¹¹⁵In's C_Q at the nearest metal to an H on metal at charge −1 (with two electrons trapped on metals), in MHz": {"values": 8, "how_many_of_those_are_of_a_form_that": {"is shallow in r²SCAN, and may ionise in a larger cell": 6, "lies over another that a wider search found at its site": 6, "is of a sort that in HSE06 is almost never as stable as charge +1, except in Ga-rich films with no In": 8, "leaves a lasting rearrangement of the film": 3}, "mean": {"r²SCAN": 236, "LAK": 235, "HSE06": 245}, "standard_deviation": {"r²SCAN": 102, "LAK": 100, "HSE06": 106}, "least": {"r²SCAN": 77, "LAK": 79, "HSE06": 82}, "most": {"r²SCAN": 438, "LAK": 434, "HSE06": 459}}, "the size of ¹⁷O's C_Q at the most changed O within 4 Å at charge +1, in MHz": {"values": 24, "how_many_of_those_are_of_a_form_that": {"leaves a lasting rearrangement of the film": 6, "relaxes to another structure in HSE06": 1}, "mean": {"r²SCAN": 3.67, "LAK": 3.45, "HSE06": 3.81}, "standard_deviation": {"r²SCAN": 1.39, "LAK": 1.26, "HSE06": 1.46}, "least": {"r²SCAN": 1.34, "LAK": 1.31, "HSE06": 1.4}, "most": {"r²SCAN": 6.04, "LAK": 5.55, "HSE06": 6.29}, "mean_by_the_atom's_neighbours,_or_for_a_hydroxyl's_H_by_its_O's": {"In2Ga (5 values)": {"r²SCAN": 5.09, "LAK": 4.71, "HSE06": 5.33}, "In2Ga2 (3 values)": {"r²SCAN": 2.74, "LAK": 2.65, "HSE06": 2.77}, "In3Ga (8 values)": {"r²SCAN": 2.65, "LAK": 2.54, "HSE06": 2.73}, "In4 (3 values)": {"r²SCAN": 2.57, "LAK": 2.43, "HSE06": 2.69}}}, "the size of ¹⁷O's C_Q at the most changed O within 4 Å at charge −1 (with two electrons trapped on metals), in MHz": {"values": 23, "how_many_of_those_are_of_a_form_that": {"lies over another that a wider search found at its site": 15, "is of a sort that in HSE06 is almost never as stable as charge +1, except in Ga-rich films with no In": 23, "is shallow in r²SCAN, and may ionise in a larger cell": 16, "relaxes to another structure in HSE06": 2, "leaves a lasting rearrangement of the film": 7}, "mean": {"r²SCAN": 3.94, "LAK": 3.7, "HSE06": 4.12}, "standard_deviation": {"r²SCAN": 1.27, "LAK": 1.18, "HSE06": 1.31}, "least": {"r²SCAN": 1.75, "LAK": 1.67, "HSE06": 1.78}, "most": {"r²SCAN": 5.39, "LAK": 5.1, "HSE06": 5.65}, "mean_by_the_atom's_neighbours,_or_for_a_hydroxyl's_H_by_its_O's": {"In2Ga (7 values)": {"r²SCAN": 4.47, "LAK": 4.18, "HSE06": 4.7}, "In2Ga2 (3 values)": {"r²SCAN": 3.74, "LAK": 3.57, "HSE06": 3.88}, "In3Ga (5 values)": {"r²SCAN": 2.62, "LAK": 2.48, "HSE06": 2.79}, "InGa2 (5 values)": {"r²SCAN": 5.13, "LAK": 4.82, "HSE06": 5.34}}}, "the size of ⁷¹Ga's C_Q at a metal with a share of the trapped electrons at charge −1 (with two electrons trapped on metals), in MHz": {"values": 16, "how_many_of_those_are_of_a_form_that": {"is shallow in r²SCAN, and may ionise in a larger cell": 12, "lies over another that a wider search found at its site": 13, "is of a sort that in HSE06 is almost never as stable as charge +1, except in Ga-rich films with no In": 16, "leaves a lasting rearrangement of the film": 4, "relaxes to another structure in HSE06": 1}, "mean": {"r²SCAN": 17.4, "LAK": 18.6, "HSE06": 18.1}, "standard_deviation": {"r²SCAN": 5.6, "LAK": 5.7, "HSE06": 5.7}, "least": {"r²SCAN": 8.4, "LAK": 9.9, "HSE06": 9.3}, "most": {"r²SCAN": 29.9, "LAK": 31.1, "HSE06": 30.8}, "mean_by_the_atom's_neighbours,_or_for_a_hydroxyl's_H_by_its_O's": {"3 O (11 values)": {"r²SCAN": 18.2, "LAK": 19.2, "HSE06": 18.8}, "4 O (4 values)": {"r²SCAN": 16.6, "LAK": 18.1, "HSE06": 17.4}}}, "the size of ⁷¹Ga's C_Q at the nearest metal to an H on metal at charge +1, in MHz": {"values": 14, "how_many_of_those_are_of_a_form_that": {"leaves a lasting rearrangement of the film": 4, "relaxes to another structure in HSE06": 1}, "mean": {"r²SCAN": 15.7, "LAK": 15.7, "HSE06": 16.2}, "standard_deviation": {"r²SCAN": 6.3, "LAK": 6.3, "HSE06": 6.4}, "least": {"r²SCAN": 7.0, "LAK": 7.0, "HSE06": 7.4}, "most": {"r²SCAN": 24.6, "LAK": 24.6, "HSE06": 25.2}, "mean_by_the_atom's_neighbours,_or_for_a_hydroxyl's_H_by_its_O's": {"3 O and 1 H (7 values)": {"r²SCAN": 19.7, "LAK": 19.8, "HSE06": 20.4}, "4 O and 1 H (6 values)": {"r²SCAN": 12.4, "LAK": 12.5, "HSE06": 12.8}}}, "the size of ⁷¹Ga's C_Q at the nearest metal to an H on metal at charge −1 (with two electrons trapped on metals), in MHz": {"values": 15, "how_many_of_those_are_of_a_form_that": {"lies over another that a wider search found at its site": 9, "is of a sort that in HSE06 is almost never as stable as charge +1, except in Ga-rich films with no In": 15, "is shallow in r²SCAN, and may ionise in a larger cell": 10, "relaxes to another structure in HSE06": 2, "leaves a lasting rearrangement of the film": 4}, "mean": {"r²SCAN": 15.7, "LAK": 15.7, "HSE06": 16.1}, "standard_deviation": {"r²SCAN": 8.9, "LAK": 9.0, "HSE06": 9.2}, "least": {"r²SCAN": 7.7, "LAK": 7.9, "HSE06": 8.0}, "most": {"r²SCAN": 34.5, "LAK": 34.7, "HSE06": 35.5}, "mean_by_the_atom's_neighbours,_or_for_a_hydroxyl's_H_by_its_O's": {"3 O and 1 H (5 values)": {"r²SCAN": 17.8, "LAK": 17.8, "HSE06": 18.2}, "4 O and 1 H (8 values)": {"r²SCAN": 16.1, "LAK": 16.2, "HSE06": 16.6}}}}